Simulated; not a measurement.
{"formula": "HfTiCuAu", "space_group": "P4mm", "property": "orbital make-up of the electronic states", "method": {"name": "r²SCAN, with Löwdin's projections of the states", "program": "our DFT code", "known_error": "In our tests on 61 crystals, our DFT code and VASP agreed within 0.05 eV on a centre and 1 point on a share nine times in ten, but another choice of orbitals often changes a share by 10 to 60% of itself, and typically moves a centre by 0.1 eV, or by 0.3 for an early metal's d and 0.7 for a metal's p."}, "notes": ["Our DFT code projects the states on free atoms' orbitals, made orthogonal by Löwdin's method, and our own script averages over energy, so counts and shares are approximate.", "A shell's centre is the mean energy of the middle 80% of its filled states, over all its element's atoms, and its marks are the means around their 10% and 90% points. Its count includes its share of the bonds, so a formally empty shell has one too.", "Energies are from the Fermi level, and states are counted down to −12 eV, or −17 for Hf 5d and Ti 3d. A shell may have gaps between its marks, so its centre is a mean and needn't be a level. Weight in a distant band can pull a mark far out, and the centre too.", "Densities of states are of both spins, and are converged to about 5%, except beside narrow peaks and in dips. Those at the Fermi level are averaged over about 0.1 eV, so beside a steep edge they take in its tail.", "The rest of the states lies in shells that aren't named, such as most elements' outer s, or in no orbital, as between the atoms. Most metals' empty p shells aren't projected on, so their neighbours' counts and shares take in part of that weight.", "These states are calculated without spin–orbit coupling, which would split Au 5d and Hf 5d."], "structure": {"cell": {"a": 3.299, "c": 6.146}, "sites": [["Hf", "1a", 0, 0, 0], ["Ti", "1b", 0.5, 0.5, 0.2922], ["Cu", "1b", 0.5, 0.5, 0.7603], ["Au", "1a", 0, 0, 0.5266]], "relaxed_in": "r²SCAN", "starting_structure": "a calculated one from the Alexandria database"}, "values": {"filled_shells": {"Hf 5d": {"electrons_per_atom": 3.2, "centre_eV": -1.87, "lower_mark_eV": -4.9, "upper_mark_eV": -0.5}, "Ti 3d": {"electrons_per_atom": 2.9, "centre_eV": -1.49, "lower_mark_eV": -5.0, "upper_mark_eV": -0.3}, "Cu 3d": {"electrons_per_atom": 9.7, "centre_eV": -3.29, "lower_mark_eV": -4.5, "upper_mark_eV": -2.6}, "Au 5d": {"electrons_per_atom": 9.6, "centre_eV": -5.37, "lower_mark_eV": -6.3, "upper_mark_eV": -3.4}}, "states_at_the_fermi_level_per_eV_per_atom": 0.54, "mean_states_per_eV_per_atom_in_ranges_from_the_fermi_level": {"−1.5 to 0 eV": 0.83, "−0.3 to 0 eV": 0.58, "0 to 0.3 eV": 0.48, "0 to 1.5 eV": 0.72}, "shares_at_the_fermi_level_percent": {"Ti 3d": 36, "Hf 5d": 26, "Au 5d": 2, "Cu 3d": 2, "the rest": 34}, "states_at_the_fermi_level_per_eV_per_atom_of_its_element": {"Hf 5d": 0.56, "Ti 3d": 0.78, "Cu 3d": 0.046, "Au 5d": 0.052}}, "ground_state": {"method": "r²SCAN", "program": "our DFT code", "energy_above_hull_meV_per_atom": 42, "magnetic_order": "none"}, "notes_on_the_results": {"notes": ["Within 1.5 eV of the Fermi level the density of states, per eV and atom and averaged over about 0.1 eV, is highest (1.54) at −0.90 eV. It stays above half of that from −1.08 to −0.68 eV. Within 1.5 eV of the Fermi level it is lowest (0.34) at +0.55 eV."]}, "run_times": {"this_property": ["Our DFT code, r²SCAN single point with density of states (4 atoms, 726 k-points, 4,400-point k-mesh for the density of states): 71 s on 4 vCPUs (Intel Xeon)."]}}